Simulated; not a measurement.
{"formula": "YGe", "space_group": "Cmcm", "property": "plasma frequency and Fermi velocity", "method": {"name": "r²SCAN", "program": "The DFT code and BoltzTraP2 26.3.1", "known_error": "In our tests on 28 metals, its plasma frequencies missed the measured ones by 13% in the median and were mostly too high, most of all in the magnets Fe and FeSn, at 1.7 and 2.6 times the measured."}, "notes": ["BoltzTraP2 interpolated the bands from 385 irreducible k-points. The sums over the Fermi surface are at 300 K, without spin–orbit coupling. The plasma frequency is Drude's, unscreened. All electrons are taken to have one mean free path λ, which isn't calculated. Correlations that make electrons heavier are left out."], "structure": {"cell": {"a": 4.286, "b": 10.728, "c": 3.955}, "sites": [["Y", "4c", 0, 0.1384, 0.25], ["Ge", "4c", 0, 0.4152, 0.25]], "relaxed_in": "r²SCAN", "starting_structure": "a calculated one from the Materials Project"}, "values": {"plasma_frequency_eV": 3.9, "rms_fermi_velocity_1e5_m_per_s": 5.5, "resistivity_times_mean_free_path_1e-16_ohm_m2": 18.4, "lowest_plasma_frequency_eV": 2.02, "highest_plasma_frequency_eV": 5.71, "resistivity_times_mean_free_path_along_best_axis_1e-16_ohm_m2": 8.33, "resistivity_times_mean_free_path_along_worst_axis_1e-16_ohm_m2": 69.8}, "ground_state": {"method": "r²SCAN", "program": "dft", "energy_above_hull_meV_per_atom": 0, "magnetic_order": "none"}, "notes_on_the_results": {"notes": ["The plasma frequency is 5.71 eV along c, 2.98 along b and 2.02 along a, with a root mean square of 3.90.", "The resistivity times λ is 8.33 × 10⁻¹⁶ Ω m² along c, 34.9 along b and 69.8 along a, with a harmonic mean of 18.4."]}, "run_times": {"this_property": ["r²SCAN single point with band energies, 3 runs (4 atoms, 480 k-points): from 6 s (bands at 156 k-points) to 9 s (bands at 320 k-points) on 4 vCPUs (AMD EPYC), summing to 24 s.", "BoltzTraP2, band interpolation and Boltzmann transport, 2 runs (4 atoms, 3 bands): 4 s (156 irreducible k-points) and 4 s (385 irreducible k-points) on 4 vCPUs (AMD EPYC).", "Together these used 2.1 vCPU-minutes."]}}